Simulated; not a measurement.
{"formula": "Cd4TeSeS2", "space_group": "I-42m", "property": "point defect", "of": {"defect": "Te vacancy"}, "method": {"name": "HSE06 supercell at one k-point, with the atoms held where r²SCAN+rVV10 left them after a search in PBEsol, and corrected for its size", "program": "VASP 6.6.1, with our DFT code for the band gap and the permittivities, and pydefect 0.10.1 for the correction", "known_error": "Seven anion vacancies' levels were 0.5 eV from measured ones on average."}, "notes": ["Charges from +2 to 0 were calculated, in a supercell of 48 atoms whose images lie 11.4 Å apart. There, at one mean-value k-point, away from Γ, VASP relaxed seven defect structures with PBEsol, and then, with r²SCAN+rVV10, the best at each charge that the defect held. A relaxation stops, often at its first step in the second functional, once it is predicted to gain under 4 meV more in the first or 8 meV in the second, and that gain is counted. One that runs out of steps may have up to 50 meV left. The size correction (after Kumagai and Oba) uses a static permittivity of 9.8.", "The remaining notes are on the crystal's structure and ground state.", "Without spin–orbit coupling, a narrow gap in r²SCAN+rVV10 of a compound of Sb, Te, Hg or Tl can be too wide as well as too narrow.", "With spin–orbit coupling a gap in r²SCAN+rVV10 is usually too narrow, so it needn't be nearer the real one than the gap without."], "caution": "Some of these results are doubtful; see the notes after them.", "values": {"host_band_gap_eV": 1.59, "stable_charges": [2, 0], "further_charges_may_be_stable": true, "transition_levels": [{"charges": "+2/0", "above_valence_band_eV": 1.12, "below_conduction_band_eV": 0.48}]}, "structure": {"cell": {"a": 6.09, "c": 12.104}, "sites": [["Cd", "8i", 0.2392, 0.2392, 0.3644], ["Te", "2a", 0, 0, 0], ["Se", "2b", 0, 0, 0.5], ["S", "4d", 0, 0.5, 0.25]], "relaxed_in": "r²SCAN+rVV10", "starting_structure": "a calculated one from the Alexandria database"}, "ground_state": {"method": "r²SCAN+rVV10", "program": "our DFT code", "energy_above_hull_meV_per_atom": 24, "magnetic_order": "none"}, "notes_on_the_results": {"notes": ["VASP then ran HSE06 on three of the defect's structures and on the perfect cell, with the atoms held. Those are the states that were stable in r²SCAN or might become so, and the hybrid hasn't tested any other charge. The valence-band top is the perfect cell's highest level, moved by r²SCAN's step from its k-point to the true top, and the gap of 1.6 eV is HSE06's by our DFT code. These values leave out spin–orbit coupling, which narrows the ground state's gap by 0.14 eV.", "As the Fermi level rises through the gap, the defect's charge goes from +2 to 0. (+2/0) lies 1.12 eV above the valence-band top and 0.48 eV below the conduction-band bottom. It takes more than one electron at once (negative U), and there the charge +1 lies 0.40 eV higher by a hydrogen-like estimate. No negative state was found to be stable in the gap.", "Counting from the valence-band top, the study from r²SCAN+rVV10's energies, in the same gap, has (+2/0) at 0.89 eV.", "At a charge of +2, its 4 nearest Cd (at first 2.78 Å away) move about 0.45 Å outwards. At a charge of 0, its 4 nearest Cd (at first 2.78 Å away) move by up to 0.2 Å outwards and 0.9 Å inwards.", "No run was made at a negative charge, since the search stops where PBEsol shows no level of the defect's own for more electrons, so such a state isn't ruled out."]}, "run_times": {"this_property": ["Our DFT code, r²SCAN single point, 2 runs (8 atoms): 6 s (75 k-points) and 24 s (200 k-points) on 4 vCPUs.", "Our DFT code, r²SCAN single point with band energies, 3 runs (8 atoms, 75 k-points): from 10 s (bands at 4 k-points) to 15 s (bands at 3 k-points) on 4 vCPUs (Intel Xeon), summing to 36 s.", "Our DFT code, HSE06 single point (8 atoms, 75 k-points): 44 s on 16 vCPUs (AMD EPYC).", "Our DFT code, r²SCAN DFPT Γ-point phonons, permittivity and Born charges with their ground state (8 atoms, 5×5×5 k-mesh, 8×8×8 k-mesh for the density and further k-points of its own for the field's response): 2.3 min on 16 vCPUs (AMD EPYC).", "pydefect, finite-size charge corrections, 8 runs: 2 to 4 s each on 4 vCPUs, summing to 23 s.", "Its runs, timed or not, include those on the perfect crystal, and the semilocal search for the defect's structures."]}}